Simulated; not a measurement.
{"formula": "PdB2O4", "space_group": "I-42d", "property": "point defect", "of": {"defect": "Er on Pd's site", "site": ["Pd", "4a", 0, 0, 0]}, "method": {"name": "r²SCAN supercell at one k-point, searched from several starting structures in PBEsol, corrected for its size, and set against HSE06's band edges, with the 4f electrons of Er held in the core, as many as Er³⁺ has", "program": "VASP 6.6.1, with our DFT code for the band edges and the permittivity, and pydefect 0.10.1 for the correction", "known_error": "This sort of defect wasn't checked systematically, but donors' levels deeper than 0.1 eV were 0.4 eV from measured ones on average, and anion vacancies' 0.6 eV; any level at which the 4f shell of Er gains or loses an electron is missing, and so is any charge that needs one; formation energies were 0.5 eV off for Schottky and Frenkel pairs, nearly all in halides, and a like calculation of neutral oxygen vacancies was 0.8 eV off."}, "notes": ["Charges from +1 to −1 were calculated, in a supercell of 126 atoms whose images lie 11.7 Å apart. There, at one mean-value k-point, away from Γ, VASP relaxed nine defect structures with PBEsol, and then, with r²SCAN, the best at each charge that the defect held. A relaxation stops, often at its first step in the second functional, once it is predicted to gain under 4 meV more in the first or 8 meV in the second, and that gain is counted. One that runs out of steps may have up to 50 meV left. The size correction (after Kumagai and Oba) uses a static permittivity of 6.3 to 6.5 by axis. Of two sites it is on the one that is lowest at a charge of +1, by 0.27 eV in PBEsol. Its other charges were started only there, and on another site its levels may differ.", "Only the nearest neighbours are listed, so longer bonds may be left out. In such a compound of Pd, HSE06's gap may be too wide as well as too narrow, and the levels' depths err with it. The edges' error also passes into the formation energies of charged states, and of those with a shallow or localised carrier.", "The remaining notes are on the crystal's structure and ground state.", "In our tests on compounds of Rh, Ir, Pd, Pt or Au with oxygen or a halogen, the gap in r²SCAN was typically 30 to 50% narrower than HSE06's, which may itself be too wide."], "caution": "Some of these results are doubtful; see the notes after them.", "structure": {"cell": {"a": 11.685, "c": 5.709}, "sites": [["Pd", "4a", 0, 0, 0], ["Pd", "8d", 0.4196, 0.25, 0.125], ["B", "8d", 0.9992, 0.25, 0.125], ["B", "16e", 0.1483, 0.6846, 0.4465], ["O", "8d", 0.2487, 0.25, 0.125], ["O", "8d", 0.5893, 0.25, 0.125], ["O", "16e", 0.0698, 0.6625, 0.248], ["O", "16e", 0.0736, 0.1872, 0.2913]], "relaxed_in": "r²SCAN", "starting_structure": "a measured one from the Crystallography Open Database"}, "values": {"host_band_gap_eV": 2.92, "stable_charges": [1, 0], "further_charges_may_be_stable": true, "transition_levels": [{"charges": "+1/0", "above_valence_band_eV": 2.19, "below_conduction_band_eV": 0.74, "kind": "electron localised at the defect"}], "formation_energy_with_fermi_level_at_valence_band_top_eV": {"+1": -0.16, "0": 2.03}, "formation_energy_with_fermi_level_in_mid_gap_eV": 1.3, "growth_for_these_energies": {"favours_the_defect": "most", "chemical_potentials_from_elements_at_0_K_eV": {"Er": -9.17, "Pd": 0.0}, "in_equilibrium_with": ["elemental Pd", "solid ErB₃O₆ from the Materials Project"]}, "unpaired_electrons_outside_4f_shells": {"+1": 0, "0": 1}, "capture_of_a_carrier": {"charge_before": 0, "captures": "hole", "zero_phonon_line_eV": 2.19, "relaxation_energy_eV": 0.57, "mean_phonon_energy_meV": 96, "huang_rhys_factor": 5.9, "classical_barrier_to_nonradiative_capture_eV": 1.15, "emission_peak_if_radiative_eV": 1.62, "emission_width_at_300_K_eV": 0.56}}, "ground_state": {"method": "r²SCAN", "program": "our DFT code", "energy_above_hull_meV_per_atom": 0, "magnetic_order": "none"}, "notes_on_the_results": {"notes": ["Aligned by the mean electrostatic potential, HSE06's valence-band top lies 1.04 eV below r²SCAN's, and its conduction-band bottom 0.71 eV above r²SCAN's, whose gap is 1.18 eV with the supercell's settings. Unless it is said below, a deep level stays put while those edges move, so its depth changes by that edge's shift.", "At the level (+1/0) the electron is localised on a single Pd (one with 4 O neighbours). Its energy is taken from the orbital that it fills, in the distorted cell with that orbital empty, since r²SCAN would spread it out, and moves with the conduction-band bottom from r²SCAN to HSE06. It isn't known whether the defect can turn negative, since no starting structure put a second electron into the first one's distortion.", "At a charge of +1, it has 6 O at 2.23 to 2.42 Å, where Pd had 4 O at 2.07 Å, and lies 0.8 Å off the site. At a charge of 0 the defect has the localised electron. 64% of its orbital is on one Pd, with 26% in all on four O nearby. The Pd's 4 bonds to O, of 2.06 Å, lengthen by 0.10 Å.", "At a charge of 0 the defect can capture a hole from the valence-band top, which frees 2.19 eV. The atoms then move, by 1.4 amu^½ Å in mass-weighted distance, and give 0.57 eV to phonons, so the emission peaks at 1.62 eV. Of that relaxation, 0.13 eV is the correction for the cell's size, mostly for the ions' polarisation beyond it. The motion and its forces are only those within the cell. By the forces that set off that motion, the phonons' mean energy is 96 meV, and so the Huang–Rhys factor is 5.9. That makes the band 0.55 eV wide at half its height in the cold, and 0.56 eV at 300 K. The two states' parabolas cross 1.2 eV up, which is the classical barrier to capture without light. Any error in HSE06's gap passes into these energies. Stiff modes rule the phonons' mean energy, so the Huang–Rhys factor is a lower bound. This isn't the light of a transition within Er's own d or f shells, which wasn't calculated. In our tests in GaN, this method's emission peaks were 0.15 to 0.9 eV too low.", "The 4f electrons of Er are held in the core, so any band edge, level or trapping that they would bring is left out. At a charge of −1 the extra electrons spread widely from each of the search's usual starting structures that settled in PBEsol, whose conduction band lies too low. So three distorted starting structures were relaxed again at a k-point where that band lies 0.32 eV higher. None gave a settled structure with those electrons localised in the gap. A DX centre isn't ruled out.", "By this method an electron also traps itself in the perfect crystal, by 0.31 eV, so no more than the rest of its depth binds it to the defect.", "O₂ is taken as no richer than at 1000 K and 1 bar, and all else is at 0 K. With the Fermi level less than 0.16 eV above the valence-band top its energy is below zero, so it would form until it had pushed the Fermi level back."]}, "run_times": {"this_property": ["Our DFT code, r²SCAN single point (42 atoms, 24 k-points): 22 s on 4 vCPUs (Intel Xeon).", "Our DFT code, HSE06 single point with band energies (42 atoms, 45 k-points, bands at 2 k-points): 4.4 min on 16 vCPUs (Intel Xeon).", "Our DFT code, r²SCAN single point with band energies (42 atoms, 45 k-points, bands at 4 k-points): 27 s on 4 vCPUs (Intel Xeon).", "Our DFT code, r²SCAN DFPT Γ-point phonons, permittivity and Born charges with their ground state (42 atoms, 81 k-points, further k-points of its own for the field's response): 5.7 min on 16 vCPUs (AMD EPYC).", "pydefect, finite-size charge corrections, 12 runs: 1 to 4 s each on 4 vCPUs, summing to 29 s.", "Its runs, timed or not, include those on the perfect crystal, and any on an element, but not those behind its hull of competing phases."]}}